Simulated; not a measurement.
{"formula": "Hf3TiN2", "space_group": "Amm2", "property": "orbital make-up of the electronic states", "method": {"name": "r²SCAN, with Löwdin's projections of the states", "program": "our DFT code", "known_error": "In our tests on 61 crystals, our DFT code and VASP agreed within 0.05 eV on a centre and 1 point on a share nine times in ten, but another choice of orbitals often changes a share by 10 to 60% of itself, and typically moves a centre by 0.1 eV, or by 0.3 for an early metal's d and 0.7 for a metal's p."}, "notes": ["Our DFT code projects the states on free atoms' orbitals, made orthogonal by Löwdin's method, and our own script averages over energy, so counts and shares are approximate.", "A shell's centre is the mean energy of the middle 80% of its filled states, over all its element's atoms, and its marks are the means around their 10% and 90% points. Its count includes its share of the bonds, so a formally empty shell has one too.", "What a shell has below the lowest energy that is counted, as in the 2s bands of N, O and F, is left out, so its count can be short.", "Energies are from the Fermi level, and states are counted down to −12 eV. A shell may have gaps between its marks, so its centre is a mean and needn't be a level. Weight in a distant band can pull a mark far out, and the centre too.", "Densities of states are of both spins, and are converged to about 5%, except beside narrow peaks and in dips. Those at the Fermi level are averaged over about 0.1 eV, so beside a steep edge they take in its tail.", "The rest of the states lies in shells that aren't named, such as most elements' outer s, or in no orbital, as between the atoms. Most metals' empty p shells aren't projected on, so their neighbours' counts and shares take in part of that weight.", "These states are calculated without spin–orbit coupling, which would split Hf 5d."], "structure": {"cell": {"a": 3.198, "b": 7.536, "c": 7.269}, "sites": [["Hf", "2a", 0, 0, 0], ["Hf", "4e", 0.5, 0.2068, 0.298], ["Ti", "2a", 0, 0, 0.5968], ["N", "2a", 0, 0, 0.3058], ["N", "2b", 0.5, 0, 0.7848]], "relaxed_in": "r²SCAN", "starting_structure": "a calculated one from the Open Quantum Materials Database"}, "values": {"filled_shells": {"Hf 5d": {"electrons_per_atom": 2.8, "centre_eV": -2.42, "lower_mark_eV": -6.1, "upper_mark_eV": -0.5}, "Ti 3d": {"electrons_per_atom": 2.7, "centre_eV": -2.0, "lower_mark_eV": -5.7, "upper_mark_eV": -0.4}, "N 2p": {"electrons_per_atom": 4.1, "centre_eV": -5.33, "lower_mark_eV": -6.6, "upper_mark_eV": -3.8}}, "states_at_the_fermi_level_per_eV_per_atom": 0.42, "mean_states_per_eV_per_atom_in_ranges_from_the_fermi_level": {"−1.5 to 0 eV": 0.67, "−0.3 to 0 eV": 0.42, "0 to 0.3 eV": 0.38, "0 to 1.5 eV": 0.54}, "shares_at_the_fermi_level_percent": {"Hf 5d": 57, "Ti 3d": 29, "N 2p": 7, "the rest": 7}, "states_at_the_fermi_level_per_eV_per_atom_of_its_element": {"Hf 5d": 0.47, "Ti 3d": 0.74, "N 2p": 0.085}}, "ground_state": {"method": "r²SCAN", "program": "our DFT code", "energy_above_hull_meV_per_atom": 35, "magnetic_order": "none"}, "notes_on_the_results": {"notes": ["Within 1.5 eV of the Fermi level the density of states, per eV and atom and averaged over about 0.1 eV, is highest (1.25) at −1.30 eV. It stays above half of that from −1.48 to −0.83 eV. Within 1.5 eV of the Fermi level it is lowest (0.33) at +0.30 eV."]}, "run_times": {"this_property": ["Our DFT code, r²SCAN single point with density of states (6 atoms, 539 k-points, 3,549-point k-mesh for the density of states): 21 s on 16 vCPUs (AMD EPYC)."]}}